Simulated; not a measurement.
{"material": "amorphous SiO₂/largely crystalline HfO₂ with an oxide layer of 75% Y and 25% Sc", "family": "dipole layers between amorphous silica and largely crystalline hafnia", "design": {"dopant": "Y", "codopant": "Sc", "share": 25}, "added_cations_1e14_per_cm2": {"Sc": 1.81, "Y": 5.44}, "method": "Learned potentials made this structure. NEP89 quenched the two films, and PET-MAD relaxed them, and then, with every mass set to 25 u, melted the middle of the stack at 5000 K, held it at 3200 K for 4.5 ps, cooled it to 1400 K in 9 ps and then to 100 K, and relaxed it. r²SCAN at 500 eV (PAW, Γ point, dipole correction) then relaxed it for up to 12 steps, towards 0.12 eV/Å. Atoms tagged 0 stayed where the potentials put them, and those tagged 2 moved as one body. The undoped stacks' and crystalline oxides' values were calculated beforehand in the DFT code, with the same PAW files. A threshold shift is the vacuum step of a blank, which is the same stack with a layer of HfO₂, less this stack's.", "check_against_measurements": "This method missed its check: for six elements, differences between mean shifts were 0.32 V off, where 0.25 was allowed and predicting no change gives 0.44. That supports a large change's direction, and not its size. The other quantities are unchecked. Measured with Sc alone, in other stacks: −0.05 V for a whole film of its oxide, with fixed charge taken out (Adachi et al., ECS Transactions 11(4), 157, 2007). Measured with Y alone, in other stacks: −0.14 V for 0.1 nm of its oxide, and −0.22 V for 0.7 nm (Zheng et al., IEEE Transactions on Electron Devices, 2022).", "limits": "There is no silicon channel, gate metal or fixed charge, and the layer was put at the interface by hand. The potentials have no explicit long-range electrostatics. PET-MAD's energies favour large dipoles more than r²SCAN's do, so it probably exaggerates differences between layers. The slab's free faces can set its gap. The melt's height is fixed by an assumed volume for each oxide, which the added thickness mostly repeats.", "note": "This is one small glass. Its step scatters from glass to glass by 0.6 to 1.2 V, depending on the layer, so only the mean of many is a prediction. A state's shares are as the DFT code divides it among the atoms, and another division would give other shares.", "zero_of_the_shifts": "The blank only adds HfO₂ to HfO₂, which should shift nothing, yet its vacuum step lies 0.26 ± 0.05 V from that of the stack with no layer, for an unknown cause. So the zero of these shifts is unsure by about that much, and those from the blank were mostly more negative than the measured ones.", "threshold_shift_of_all_cells_V": {"mean": -0.371, "standard_error": 0.071, "cells": 128, "mean_from_the_stack_with_no_layer": -0.106}, "r2SCAN": {"vacuum_step_hafnia_less_silica_eV": -0.634, "slab_gap_eV": 4.256, "highest_filled_state_shares": {"O": 0.96, "Si": 0.01, "Hf": 0.01, "Sc": 0.0, "Y": 0.03}, "lowest_empty_state_shares": {"O": 0.59, "Si": 0.17, "Hf": 0.06, "Sc": 0.07, "Y": 0.1}, "threshold_shift_V": -0.332, "largest_force_left_eV_per_angstrom": 0.105, "dopants": {"Sc": {"effective_coordination_number": 5.66, "oxygen_bond_angstrom": 2.131, "share_of_its_oxygens_on_Si": 0.18, "share_of_its_oxygens_on_Hf": 0.73}, "Y": {"effective_coordination_number": 4.81, "oxygen_bond_angstrom": 2.227, "share_of_its_oxygens_on_Si": 0.5, "share_of_its_oxygens_on_Hf": 0.45}}, "Si_O_Si_bridges": 42, "oxygens_on_one_Si": 12, "O_O_bonds": 0}, "HSE06_on_that_structure": {"vacuum_step_hafnia_less_silica_eV": -0.689, "slab_gap_eV": 5.201}, "structure_from_the_learned_potentials": {"cell_angstrom": [10.5, 10.5, 29.0], "elements": "O Si Si Si O O O Si O O O O O O O Si O O Si Si O O Si O O Si O O Si O Si O Si O Si O O O Si O O O O O Si Si O O O Si O O O O Si O O Si O O O O O Si O Si O Si Si Si O O O O Hf O O O Hf Hf O Hf O Hf Hf O O Hf O O O O Hf O O O O Hf Hf O O O Hf O O Hf O O O O Hf O Hf Hf O O Hf Hf Hf O O O O O O O O O Hf O O Hf Hf Hf Hf O O O O Hf O O O O O Sc Y Y O O Y O Y Y O O Sc O O O O Y O O", "tags": "00010101100101010011101101110001011110000001000010010101011110101100010112121211111222221212111212222222112122211212121121221211112122121122211111111111111111111111", "positions_angstrom": [[7.743, 0.365, 5.514], [9.655, 6.299, 8.133], [7.18, 1.645, 6.389], [8.253, 7.211, 10.834], [1.966, 5.513, 5.716], [2.855, 3.918, 9.684], [10.245, 7.582, 7.348], [2.81, 9.469, 10.267], [10.13, 0.162, 10.39], [6.762, 8.245, 5.32], [7.498, 1.3, 7.967], [0.873, 2.317, 11.248], [8.402, 5.485, 7.482], [6.709, 7.552, 10.504], [0.429, 5.288, 8.054], [2.033, 2.194, 12.457], [3.124, 0.401, 6.74], [3.268, 7.054, 7.478], [2.25, 9.641, 13.277], [3.744, 3.947, 11.051], [8.475, 6.072, 11.948], [9.973, 4.476, 5.763], [5.099, 7.535, 10.746], [4.824, 7.165, 12.303], [5.882, 6.712, 7.307], [2.405, 4.937, 13.467], [8.931, 8.592, 11.47], [7.464, 10.198, 10.025], [1.796, 0.036, 7.61], [5.55, 1.588, 6.19], [4.544, 6.226, 8.065], [2.214, 8.913, 11.727], [3.195, 3.532, 8.157], [9.141, 6.79, 9.56], [0.095, 2.673, 16.474], [1.409, 3.698, 16.333], [1.861, 3.386, 13.577], [1.057, 1.199, 8.505], [6.973, 10.341, 8.516], [4.412, 6.795, 5.18], [4.245, 4.676, 7.683], [9.366, 8.758, 5.328], [4.045, 2.17, 8.266], [5.338, 4.098, 10.959], [7.913, 9.271, 5.909], [8.308, 4.665, 6.085], [7.144, 5.593, 5.281], [2.264, 9.379, 8.656], [10.21, 1.277, 15.735], [2.872, 6.86, 5.901], [5.365, 10.351, 8.158], [4.568, 6.452, 9.664], [7.734, 9.245, 7.557], [4.352, 8.928, 10.346], [6.051, 6.814, 5.695], [2.434, 0.528, 10.492], [7.751, 3.126, 6.059], [8.715, 10.228, 11.078], [0.982, 8.973, 14.032], [5.557, 7.195, 14.989], [1.18, 5.822, 14.041], [1.903, 3.441, 7.145], [2.933, 5.098, 11.938], [0.908, 4.65, 6.622], [7.836, 3.018, 13.686], [5.105, 6.347, 13.68], [0.64, 10.018, 6.639], [0.274, 8.526, 6.148], [4.538, 0.976, 7.308], [0.938, 1.109, 10.138], [1.712, 7.989, 5.51], [8.302, 0.598, 12.316], [9.486, 3.836, 16.168], [2.139, 5.822, 21.998], [9.655, 2.239, 19.702], [10.112, 2.327, 21.792], [0.82, 7.442, 16.393], [2.14, 9.323, 22.001], [4.558, 2.349, 19.752], [4.49, 5.926, 19.744], [5.83, 2.308, 18.225], [9.825, 5.79, 19.68], [0.725, 7.514, 20.004], [3.606, 9.322, 23.399], [6.27, 0.579, 22.297], [7.385, 2.33, 22.0], [4.858, 5.828, 21.815], [6.27, 7.576, 22.297], [3.601, 9.536, 14.145], [4.901, 0.576, 23.772], [3.63, 10.004, 17.87], [7.716, 4.079, 23.816], [9.973, 9.231, 19.62], [5.968, 4.154, 20.075], [0.732, 4.004, 20.13], [7.383, 9.328, 22.002], [3.445, 4.114, 20.008], [3.606, 2.321, 23.399], [8.862, 2.327, 23.38], [10.155, 7.577, 23.746], [7.714, 0.58, 23.814], [10.111, 5.826, 21.792], [3.604, 5.822, 23.397], [4.857, 9.327, 21.816], [3.471, 7.68, 19.633], [2.137, 0.601, 18.661], [2.458, 7.571, 23.815], [8.689, 0.427, 19.584], [2.458, 4.072, 23.815], [4.901, 7.573, 23.772], [1.026, 0.572, 22.28], [5.997, 7.648, 20.219], [0.311, 5.584, 15.939], [1.026, 4.072, 22.277], [3.43, 0.563, 20.163], [2.457, 0.571, 23.82], [7.127, 4.06, 18.386], [8.862, 5.826, 23.379], [1.983, 4.006, 18.52], [0.476, 2.22, 18.068], [10.156, 4.074, 23.748], [8.708, 7.573, 20.069], [10.153, 0.576, 23.747], [4.901, 4.075, 23.773], [9.188, 6.268, 15.025], [4.858, 2.329, 21.816], [5.98, 0.558, 20.072], [3.779, 5.475, 14.308], [4.68, 9.376, 19.647], [6.106, 9.216, 18.118], [2.14, 2.32, 22.001], [7.35, 7.596, 18.613], [1.025, 7.573, 22.277], [8.861, 9.326, 23.38], [7.078, 0.698, 18.141], [7.384, 5.827, 22.0], [0.591, 5.555, 18.072], [3.626, 7.643, 16.716], [7.716, 7.576, 23.814], [6.27, 4.077, 22.298], [10.111, 9.326, 21.792], [3.497, 2.54, 11.845], [0.691, 0.601, 20.16], [8.7, 4.042, 19.905], [3.214, 5.517, 17.965], [2.08, 7.498, 18.033], [7.222, 4.066, 11.94], [4.755, 9.282, 15.955], [8.304, 2.385, 18.064], [6.232, 4.436, 16.55], [10.336, 9.361, 16.138], [3.09, 2.317, 18.233], [8.233, 0.893, 14.464], [7.694, 4.671, 15.077], [8.324, 5.837, 18.154], [6.262, 5.254, 13.428], [4.624, 5.942, 16.506], [6.813, 0.439, 16.139], [5.761, 6.221, 18.201], [0.951, 9.494, 18.128], [1.903, 0.755, 13.151], [9.84, 7.649, 13.453], [8.823, 8.913, 17.856], [8.881, 9.237, 14.565]]}, "structure_after_r2SCAN": {"cell_angstrom": [10.5, 10.5, 29.0], "elements": "O Si Si Si O O O Si O O O O O O O Si O O Si Si O O Si O O Si O O Si O Si O Si O Si O O O Si O O O O O Si Si O O O Si O O O O Si O O Si O O O O O Si O Si O Si Si Si O O O O Hf O O O Hf Hf O Hf O Hf Hf O O Hf O O O O Hf O O O O Hf Hf O O O Hf O O Hf O O O O Hf O Hf Hf O O Hf Hf Hf O O O O O O O O O Hf O O Hf Hf Hf Hf O O O O Hf O O O O O Sc Y Y O O Y O Y Y O O Sc O O O O Y O O", "tags": "00010101100101010011101101110001011110000001000010010101011110101100010112121211111222221212111212222222112122211212121121221211112122121122211111111111111111111111", "positions_angstrom": [[7.743, 0.365, 5.514], [9.655, 6.299, 8.133], [7.18, 1.645, 6.389], [8.177, 7.194, 10.795], [1.966, 5.513, 5.716], [2.768, 3.882, 9.66], [10.245, 7.582, 7.348], [2.76, 9.46, 10.268], [10.124, 0.113, 10.352], [6.762, 8.245, 5.32], [7.498, 1.3, 7.967], [0.829, 2.302, 11.195], [8.402, 5.485, 7.482], [6.639, 7.579, 10.501], [0.429, 5.288, 8.054], [1.943, 2.158, 12.437], [3.124, 0.401, 6.74], [3.268, 7.054, 7.478], [2.058, 9.588, 13.214], [3.642, 3.909, 11.034], [8.344, 6.036, 11.888], [9.973, 4.476, 5.763], [5.031, 7.539, 10.746], [4.692, 7.169, 12.284], [5.882, 6.712, 7.307], [2.226, 4.91, 13.395], [8.893, 8.55, 11.434], [7.462, 10.179, 10.014], [1.796, 0.036, 7.61], [5.55, 1.588, 6.19], [4.544, 6.226, 8.065], [2.068, 8.879, 11.656], [3.195, 3.532, 8.157], [9.093, 6.799, 9.534], [-0.207, 2.574, 16.366], [1.109, 3.59, 16.224], [1.72, 3.354, 13.532], [1.057, 1.199, 8.505], [6.973, 10.341, 8.516], [4.412, 6.795, 5.18], [4.245, 4.676, 7.683], [9.366, 8.758, 5.328], [4.045, 2.17, 8.266], [5.224, 4.071, 10.867], [7.913, 9.271, 5.909], [8.308, 4.665, 6.085], [7.144, 5.593, 5.281], [2.264, 9.379, 8.656], [9.923, 1.178, 15.626], [2.872, 6.86, 5.901], [5.365, 10.351, 8.158], [4.533, 6.453, 9.656], [7.734, 9.245, 7.557], [4.301, 8.938, 10.362], [6.051, 6.814, 5.695], [2.426, 0.525, 10.488], [7.751, 3.126, 6.059], [8.722, 10.184, 11.063], [0.765, 8.965, 13.95], [5.341, 7.138, 14.988], [0.969, 5.769, 13.934], [1.903, 3.441, 7.145], [2.806, 5.064, 11.884], [0.908, 4.65, 6.622], [7.54, 2.941, 13.611], [4.924, 6.327, 13.652], [0.64, 10.018, 6.639], [0.274, 8.526, 6.148], [4.538, 0.976, 7.308], [0.921, 1.076, 10.125], [1.712, 7.989, 5.51], [8.32, 0.558, 12.293], [9.184, 3.724, 16.062], [1.716, 5.729, 21.886], [9.27, 2.16, 19.589], [9.689, 2.234, 21.68], [0.473, 7.352, 16.232], [1.717, 9.23, 21.889], [4.171, 2.257, 19.646], [4.1, 5.839, 19.642], [5.45, 2.22, 18.125], [9.437, 5.7, 19.555], [0.325, 7.41, 19.892], [3.183, 9.228, 23.286], [5.847, 0.486, 22.184], [6.962, 2.237, 21.887], [4.435, 5.735, 21.702], [5.847, 7.483, 22.185], [3.417, 9.437, 14.049], [4.478, 0.482, 23.659], [3.282, 9.928, 17.77], [7.293, 3.986, 23.703], [9.595, 9.134, 19.511], [5.555, 4.055, 19.974], [0.323, 3.909, 20.01], [6.96, 9.235, 21.89], [3.04, 4.032, 19.91], [3.183, 2.228, 23.286], [8.44, 2.234, 23.267], [9.732, 7.484, 23.634], [7.291, 0.486, 23.702], [9.688, 5.733, 21.679], [3.182, 5.729, 23.284], [4.434, 9.234, 21.703], [3.084, 7.596, 19.509], [1.771, 0.507, 18.575], [2.035, 7.478, 23.703], [8.304, 0.336, 19.468], [2.035, 3.979, 23.702], [4.478, 7.48, 23.66], [0.603, 0.479, 22.167], [5.6, 7.558, 20.104], [0.027, 5.47, 15.816], [0.603, 3.979, 22.165], [3.035, 0.457, 20.077], [2.034, 0.478, 23.707], [6.731, 3.968, 18.302], [8.44, 5.733, 23.267], [1.612, 3.926, 18.429], [0.11, 2.136, 17.96], [9.733, 3.98, 23.635], [8.312, 7.476, 19.961], [9.73, 0.483, 23.635], [4.478, 3.982, 23.661], [8.92, 6.11, 14.877], [4.436, 2.236, 21.704], [5.583, 0.469, 19.957], [3.576, 5.46, 14.245], [4.3, 9.28, 19.542], [5.75, 9.125, 18.018], [1.717, 2.227, 21.889], [6.98, 7.5, 18.501], [0.602, 7.48, 22.165], [8.438, 9.233, 23.267], [6.714, 0.616, 18.057], [6.962, 5.734, 21.888], [0.222, 5.468, 17.945], [3.288, 7.561, 16.609], [7.293, 7.483, 23.701], [5.847, 3.984, 22.185], [9.688, 9.233, 21.68], [3.42, 2.519, 11.861], [0.292, 0.512, 20.044], [8.294, 3.962, 19.795], [2.842, 5.438, 17.856], [1.733, 7.415, 17.903], [7.07, 4.066, 11.883], [4.491, 9.198, 15.901], [7.927, 2.304, 17.957], [5.865, 4.338, 16.455], [10.019, 9.301, 16.067], [2.706, 2.226, 18.156], [7.944, 0.823, 14.387], [7.388, 4.567, 15.044], [7.953, 5.746, 18.015], [6.058, 5.226, 13.366], [4.282, 5.853, 16.425], [6.503, 0.333, 16.052], [5.396, 6.11, 18.121], [0.616, 9.373, 18.046], [1.773, 0.718, 13.105], [9.655, 7.575, 13.43], [8.478, 8.814, 17.755], [8.604, 9.144, 14.49]]}, "run_times": ["melt and quench of 2 cells with the learned potential PET-MAD, 64 runs (164 atoms): 2,374 to 6,176 s each on 4 vCPUs (AMD EPYC, Intel Xeon).", "r²SCAN relaxation, 128 runs (164 atoms): 116 to 1,543 s each on 16 vCPUs (AMD EPYC, Intel Xeon).", "HSE06 single point, 4 runs (164 atoms): 417 to 856 s each on 16 vCPUs (AMD EPYC, Intel Xeon)."]}